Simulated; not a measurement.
{"formula": "LiMg2RuH7", "space_group": "P6_3/mmc", "property": "point defect", "of": {"defect": "Zn on Li's site"}, "method": {"name": "DD-RSH-CAM supercell at one k-point, with the atoms held where r²SCAN left them after a search in PBEsol, and corrected for its size", "program": "VASP 6.6.1, with our DFT code for the band gap and the permittivities, and pydefect 0.10.1 for the correction", "known_error": "Seventeen donors' levels were 0.19 eV from measured ones on average, but the six deeper than 0.1 eV were 0.4 off and the worst 1.7."}, "notes": ["Charges from +1 to −1 were calculated, in a supercell of 88 atoms whose images lie 9.4 Å apart. There, at one mean-value k-point, away from Γ, VASP relaxed twelve defect structures with PBEsol, and then, with r²SCAN, the best at each charge that the defect held. A relaxation stops, often at its first step in the second functional, once it is predicted to gain under 4 meV more in the first or 8 meV in the second, and that gain is counted. One that runs out of steps may have up to 50 meV left. The size correction (after Kumagai and Oba) uses a static permittivity of 6 to 22 by axis.", "VASP then ran DD-RSH-CAM on three of the defect's structures and on the perfect cell, with the atoms held. Those are the states that were stable in r²SCAN or might become so, and the hybrid hasn't tested any other charge. The valence-band top is the perfect cell's highest level, moved by r²SCAN's step from its k-point to the true top, and the gap of 6.0 eV is DD-RSH-CAM's by our DFT code. DD-RSH-CAM's share of exact exchange falls from 100% at short range to 25% at long range, which is the inverse of the crystal's electronic permittivity, and is half way between at 0.4 Å. Where a band edge is made of d levels whose shell isn't full, DD-RSH-CAM's gap can be far too wide: by 1 to 3 eV in the monoxides from MnO to NiO (Liu et al., 2020, J. Phys.: Condens. Matter 32, 015502). In our tests it is 0.7 eV too wide in TiO₂, whose shell is empty, and in LiCoO₂, whose cobalt has no moment, it is 6.5 eV where HSE06 gives 4.2.", "The remaining notes are on the crystal's structure and ground state.", "The gap in r²SCAN is typically 20 to 30% too narrow, by our tests."], "caution": "Some of these results are doubtful; see the notes after them.", "values": {"host_band_gap_eV": 6.05, "stable_charges": [1, -1], "transition_levels": [{"charges": "+1/-1", "above_valence_band_eV": 4.75, "below_conduction_band_eV": 1.3}]}, "structure": {"cell": {"a": 4.676, "c": 10.605}, "sites": [["Li", "2b", 0, 0, 0.25], ["Mg", "4f", "1/3", "2/3", 0.0755], ["Ru", "2a", 0, 0, 0], ["H", "2c", "1/3", "2/3", 0.25], ["H", "12k", 0.1658, 0.3316, 0.5951]], "relaxed_in": "r²SCAN", "starting_structure": "a measured one, of the deuterated compound, from the Crystallography Open Database"}, "ground_state": {"method": "r²SCAN", "program": "our DFT code", "energy_above_hull_meV_per_atom": 0, "magnetic_order": "none"}, "notes_on_the_results": {"notes": ["As the Fermi level rises through the gap, the defect's charge goes from +1 to −1. (+1/−1) lies 4.75 eV above the valence-band top and 1.30 eV below the conduction-band bottom. It takes more than one electron at once (negative U), and there the charge 0 lies 0.53 eV higher.", "Counting from the valence-band top, the study from r²SCAN's energies, in HSE06's gap of 4.5 eV, has (+1/−1) at 3.73 eV. That puts (+1/−1) 0.81 eV below HSE06's conduction-band bottom.", "At a charge of +1, it has 5 H at 1.94 to 1.99 Å, where Li had 6 H at 2.12 Å (of which 2 H are now 2.49 Å away), and lies 0.5 Å off the site. At a charge of −1, it has 5 H at 1.97 to 2.14 Å, where Li had 6 H at 2.12 Å (of which 4 H are now 3.58 to 3.75 Å away), and lies 2.4 Å off the site.", "At a charge of −1 the extra electrons spread widely from each of the search's usual starting structures that settled in PBEsol, whose conduction band lies too low. So four distorted starting structures were relaxed again at a k-point where that band lies 0.33 eV higher. The lowest structure that kept those electrons localised was relaxed in r²SCAN at the usual k-point, and kept them there too.", "At a charge of −1 it has moved so far that it is really an interstitial beside a vacancy. Only the nearest neighbours are listed, so longer bonds may be left out."]}, "run_times": {"this_property": ["Our DFT code, r²SCAN DFPT permittivity and Born charges with their ground state (22 atoms, 75 k-points, further k-points of its own for the field's response): 11 s on 16 vCPUs (AMD EPYC).", "Our DFT code, RPA@r²SCAN dielectric matrix at one q-point with its ground state (22 atoms, 4 k-points, 838 empty bands, 150 eV screening cutoff): 17 s on 16 vCPUs (Intel Xeon).", "Our DFT code, DD-RSH-CAM single point (22 atoms, 32 k-points): 37 s on 16 vCPUs (Intel Xeon).", "Our DFT code, DD-RSH-CAM's screened stand-in single point with band energies (22 atoms, 32 k-points, bands at 1 k-point): 37 s on 16 vCPUs (Intel Xeon).", "Our DFT code, r²SCAN single point (22 atoms, 75 k-points): 7 s on 4 vCPUs (Intel Xeon).", "Our DFT code, HSE06 single point with band energies (22 atoms, 32 k-points, bands at 1 k-point): 15 s on 16 vCPUs (Intel Xeon).", "Our DFT code, r²SCAN single point with band energies (22 atoms, 108 k-points, bands at 4 k-points): 9 s on 4 vCPUs (Intel Xeon).", "Our DFT code, r²SCAN DFPT Γ-point phonons, permittivity and Born charges with their ground state (22 atoms, 75 k-points, further k-points of its own for the field's response): 27 s on 16 vCPUs (AMD EPYC).", "pydefect, finite-size charge corrections, 13 runs: 2 to 5 s each on 4 vCPUs, summing to 43 s.", "Its runs, timed or not, include those on the perfect crystal, and the semilocal search for the defect's structures."]}}